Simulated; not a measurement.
{"formula": "CsRb4K3F8", "space_group": "R-3m", "property": "spin–orbit splittings at the band edges", "method": {"name": "r²SCAN with spin–orbit coupling", "program": "dft", "known_error": "In our tests on 11 semiconductors with no atom heavier than tellurium, r²SCAN's split-off energies were typically 5% under the measured ones (in Carrier and Wei, arXiv:cond-mat/0403409), while its gaps are usually too narrow, and its spin splittings have had only one test against measurement (Sakano et al., arXiv:1205.3005)."}, "notes": ["The bands, and so the gap, were made self-consistent with spin–orbit coupling, with no atom moved.", "The crystal has an inversion, which with time reversal keeps every level twofold, so no band's spins are split.", "The remaining notes are on the crystal's structure and ground state.", "The gap of a halide in r²SCAN is typically 25 to 35% too narrow, by our tests."], "structure": {"cell": {"a": 7.891, "c": 19.332}, "sites": [["Cs", "3a", 0, 0, 0], ["Rb", "3b", 0, 0, 0.5], ["Rb", "9d", 0.5, 0, 0.5], ["K", "9e", 0.5, 0, 0], ["F", "6c", 0, 0, 0.2542], ["F", "18h", 0.1594, 0.8406, 0.5848]], "relaxed_in": "r²SCAN", "starting_structure": "a calculated one from the Alexandria database"}, "values": {"r²SCAN_gap_without_the_coupling_eV": 6.18, "r²SCAN_gap_with_the_coupling_eV": 6.12, "valence_top_at": "Γ", "conduction_bottom_at": "Γ", "valence_split_off_energy_eV": 0.17, "valence_spin_splitting_meV": 0, "valence_spin_splitting_coefficient_α_eV_Å": 0, "conduction_spin_splitting_meV": 0, "conduction_spin_splitting_coefficient_α_eV_Å": 0}, "ground_state": {"method": "r²SCAN", "program": "dft", "energy_above_hull_meV_per_atom": 19, "magnetic_order": "none"}, "notes_on_the_results": {"notes": ["Without the coupling, the valence edge at Γ has three levels within 33 meV. With it, the second pair of levels there lies 25 meV lower than the first, and the third 183 meV lower. That fits one threefold level which the crystal field has split, with a split-off energy of 168 meV, though the levels' orbitals weren't examined.", "Without the coupling, the conduction edge isn't a threefold level that lies clear of the other bands, so it gets no split-off energy."]}, "run_times": {"this_property": ["r²SCAN+SOC single point with band energies (16 atoms, 3×3×3 k-mesh, with a search for the band edges over many further k-points): 13 s on 16 vCPUs (Intel Xeon)."]}}